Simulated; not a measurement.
{"formula": "Bi4Ge3O12", "space_group": "I-43d", "property": "point defect", "of": {"defect": "Ni on Ge's site"}, "method": {"name": "HSE06 supercell at one k-point, with the atoms held where r²SCAN left them after a search in PBEsol, and corrected for its size", "program": "VASP 6.6.1, with our DFT code for the band gap and the permittivities, and pydefect 0.10.1 for the correction", "known_error": "Twelve levels of V to Ni in five semiconductors, none an oxide or halide, lay 0.2 eV too near the valence band on average and up to 0.75."}, "notes": ["Charges from +4 to −4 were calculated, in a supercell of 76 atoms whose images lie 10.5 Å apart. There, at one k-point, VASP relaxed 40 defect structures with PBEsol, and then, with r²SCAN, the best at each charge that the defect held. A relaxation stops, often at its first step in the second functional, once it is predicted to gain under 4 meV more in the first or 8 meV in the second, and that gain is counted. One that runs out of steps may have up to 50 meV left. The size correction (after Kumagai and Oba) uses a static permittivity of 15.5.", "Only the nearest neighbours are listed, so longer bonds may be left out.", "In such a compound of Bi, HSE06's gap may be too wide as well as too narrow, and the levels' depths err with it.", "The remaining notes are on the crystal's structure and ground state.", "With spin–orbit coupling a gap in r²SCAN is usually too narrow, so it needn't be nearer the real one than the gap without."], "caution": "The crystal's structure or ground state is in some doubt; see the notes after the results.", "values": {"host_band_gap_eV": 4.96, "stable_charges": [1, 0, -1, -2, -3], "transition_levels": [{"charges": "+1/0", "above_valence_band_eV": 0.2, "below_conduction_band_eV": 4.75}, {"charges": "0/-1", "above_valence_band_eV": 0.61, "below_conduction_band_eV": 4.35}, {"charges": "-1/-2", "above_valence_band_eV": 2.16, "below_conduction_band_eV": 2.79}, {"charges": "-2/-3", "above_valence_band_eV": 4.72, "below_conduction_band_eV": 0.24}]}, "structure": {"cell": {"a": 10.543}, "sites": [["Bi", "16c", 0.0865, 0.0865, 0.0865], ["Ge", "12a", 0.375, 0, 0.25], ["O", "48e", 0.0383, 0.1238, 0.6804]], "relaxed_in": "r²SCAN", "starting_structure": "a measured one from the Crystallography Open Database"}, "ground_state": {"method": "r²SCAN", "program": "our DFT code", "energy_above_hull_meV_per_atom": 0, "magnetic_order": "none"}, "notes_on_the_results": {"notes": ["VASP then ran HSE06 on seven of the defect's structures and on the perfect cell, with the atoms held. Those are the states that were stable in r²SCAN or might become so, and the hybrid hasn't tested any other charge. The valence-band top is the perfect cell's highest level, moved by r²SCAN's step from its k-point to the true top, and the gap of 5.0 eV is HSE06's by our DFT code. These values leave out spin–orbit coupling, which narrows the ground state's gap by 0.47 eV.", "As the Fermi level rises through the gap, the defect's charge goes from +1 to 0, then −1, then −2, then −3. (+1/0) lies 0.20 eV above the valence-band top and 4.75 eV below the conduction-band bottom. (0/−1) lies 0.61 eV above the valence-band top and 4.35 eV below the conduction-band bottom. (−1/−2) lies 2.16 eV above the valence-band top and 2.79 eV below the conduction-band bottom. (−2/−3) lies 4.72 eV above the valence-band top and 0.24 eV below the conduction-band bottom.", "Counting from the valence-band top, the study from r²SCAN's energies, in the same gap, has (+2/+1) at 0.20 eV; (+1/0) at 0.71 eV; (0/−1) at 1.23 eV; (−1/−2) at 2.56 eV; (−2/−3) at 4.37 eV; (−3/−4) at 4.68 eV. Not all of that study's levels are settled.", "At a charge of −2, with two unpaired electrons and 89% of the atoms' spin on one Ni, it has 4 O at 1.92 Å, where Ge had 4 O at 1.75 Å. At a charge of −3, with one unpaired electron and 82% of the atoms' spin on one Ni, it has 4 O at 1.96 to 2.09 Å, where Ge had 4 O at 1.75 Å, and one O atom has moved 0.9 Å off its site. At a charge of −1, with three unpaired electrons and 71% of the atoms' spin on one Ni, it has 4 O at 1.84 Å, where Ge had 4 O at 1.75 Å. At a charge of 0, with four unpaired electrons and 55% of the atoms' spin on one Ni, it has 4 O at 1.80 Å, where Ge had 4 O at 1.75 Å. At a charge of +1, with five unpaired electrons and 44% of the atoms' spin on one Ni, it has 4 O at 1.77 Å, where Ge had 4 O at 1.75 Å.", "Where Ni has a partly filled d or f shell, its levels are less sure, since its structures and spins are r²SCAN's, and a hybrid too can misplace such a shell. So near the conduction-band bottom, and at so high a charge, (−2/−3) may not lie in the gap at all, given the error of the correction for the cell's size.", "The remaining notes are on the crystal's structure and ground state.", "The ground state's band edges weren't searched for again with spin–orbit coupling, so its gap with that may be too wide.", "Without spin–orbit coupling, a wide gap in r²SCAN of an oxide of Bi is typically within about 10% of the measured edge of absorption."]}, "run_times": {"this_property": ["Our DFT code, HSE06 single point with band energies (38 atoms, 2×2×2 k-mesh, bands at 2 k-points): 2.6 min on 16 vCPUs (Intel Xeon).", "Our DFT code, r²SCAN single point with band energies (38 atoms, 32 k-points, bands at 4 k-points): 48 s on 4 vCPUs (Intel Xeon).", "Our DFT code, r²SCAN DFPT Γ-point phonons, permittivity and Born charges with their ground state (38 atoms, 3×3×3 k-mesh): 12 min on 16 vCPUs (Intel Xeon).", "pydefect, finite-size charge corrections, 54 runs: 1 to 4 s each on 4 vCPUs, summing to 1.9 min.", "Its runs, timed or not, include those on the perfect crystal, and the semilocal search for the defect's structures."]}}